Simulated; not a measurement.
{"formula": "Li5IrO6", "space_group": "C2/m", "property": "band gap", "method": {"name": "HSE06, without phonons or spin–orbit coupling", "program": "dft", "known_error": "In our one test on a magnet of a 4d or 5d metal HSE06's gap was about 2 eV wider than the measured one, and in 44 magnetic insulators of 3d metals it missed by 0.7 eV on average."}, "notes": ["The least direct gap is taken within one spin.", "HSE06 with spin–orbit coupling isn't set up here for magnets.", "Spin–orbit coupling, which is left out, may change this gap.", "An atomic sphere holds only a third to three quarters of a 4d or 5d ion's spin.", "Coordinates of k are in the reciprocal axes of the conventional cell.", "The remaining notes are on the crystal's structure and ground state.", "Without a U, r²SCAN can turn an insulating oxide or halide with moments into a metal.", "The magnetic orders were compared without spin–orbit coupling, which is strong on Ir, and can change which is lowest.", "r²SCAN can give a metal moments that are too large, or that the real one lacks, and can choose the wrong order."], "caution": "Some of these results are doubtful; see the notes after them.", "values": {"band_gap_eV": 0.31, "gap_type": "indirect", "valence_top_at": "zone-boundary point k = (0, 1, 0)", "conduction_bottom_at": "Γ", "least_direct_gap_eV": 0.37, "least_direct_gap_at": "zone-boundary point k = (0, 1, 0)", "band_gap_with_spin_orbit_eV": null, "sizes_of_the_largest_moments_within_atomic_spheres_μB": {"Ir": 0.82, "O": 0.2}}, "structure": {"cell": {"a": 5.027, "b": 8.701, "c": 4.977, "beta": 109.99}, "sites": [["Li", "2a", 0, 0, 0], ["Li", "4g", 0, 0.3212, 0], ["Li", "4h", 0, 0.1678, 0.5], ["Ir", "2d", 0, 0.5, 0.5], ["O", "4i", 0.2709, 0, 0.732], ["O", "8j", 0.234, 0.345, 0.7373]], "relaxed_in": "r²SCAN", "starting_structure": "a calculated one from the Alexandria database"}, "ground_state": {"method": "r²SCAN", "program": "dft", "energy_above_hull_meV_per_atom": 0, "band_gap_eV": 0.0, "band_gap_with_spin_orbit_eV": 0.0, "magnetic_order": "ferromagnetic"}, "notes_on_the_results": {"notes": ["Both edges belong to the majority spin.", "HSE06 can hold up moments and open a false gap in a compound of a 4d or 5d metal that is really a metal, as many ruthenates and molybdates are."]}, "run_times": {"this_property": ["HSE06 single point with band energies, 3 runs (12 atoms, 135 k-points, spin-polarised): from 25 s to 54 s (both of those: bands at 17 k-points) on 16 vCPUs, summing to 2.1 min.", "PBEsol+U single point, 6 runs (12 atoms, 3×3×3 k-mesh, spin-polarised): 2 to 3 s each on 4 vCPUs (AMD EPYC), summing to 17 s.", "PBEsol+U search for the lowest filling of the orbitals (12 atoms, 3×3×3 k-mesh, spin-polarised, light settings): 7 s on 4 vCPUs (AMD EPYC).", "Together these used 35 vCPU-minutes."]}}